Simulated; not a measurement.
{"formula": "MgV4S8", "space_group": "F-43m", "property": "magnetocrystalline anisotropy and orbital moments", "method": {"name": "r²SCAN with spin–orbit coupling, by second variation with a local stand-in for r²SCAN's exchange–correlation kernel in the spins' response", "program": "dft", "known_error": "Our tests hardly cover such a crystal, and so don't give its error."}, "notes": ["The crystal and its order are cubic, so to second order in the coupling no direction is favoured. The fourth-order constant that is left isn't calculated.", "Orbital moments are means over a site's atoms, within atomic spheres, in second variation, and positive where parallel to the atom's spin.", "The finest k-mesh has 64 points, with 136 empty bands and a smearing of 0.05 eV.", "An element's sites are numbered as they come in the structure.", "The remaining notes are on the crystal's structure and ground state.", "r²SCAN can choose the wrong magnetic order, or give one to a crystal that really has none."], "caution": "Some of these results are doubtful; see the notes after them.", "values": {"anisotropy_constant_MJ_per_m3": null, "spin_magnetisation_T": 0.29, "orbital_moments_μB": {"spins along a": {"V": -0.017}}}, "structure": {"cell": {"a": 9.869}, "sites": [["Mg", "4a", 0, 0, 0], ["V", "16e", 0.3888, 0.3888, 0.3888], ["S", "16e", 0.1388, 0.1388, 0.1388], ["S", "16e", 0.6246, 0.6246, 0.6246]], "relaxed_in": "r²SCAN", "starting_structure": "a calculated one from the Materials Project"}, "ground_state": {"method": "r²SCAN", "program": "dft", "energy_above_hull_meV_per_atom": 11, "magnetic_order": "ferromagnetic"}, "notes_on_the_results": {"notes": ["These values may be far off, even in sign, since it is an insulator whose V has 0 of one spin's d orbitals, and none of the other's, over 80% full.", "Spin–orbit coupling is added to the collinear state by second variation. In r²SCAN the spin moments within atomic spheres are V 1.40, S1 −0.07, S2 −0.10 μB. Without spin–orbit coupling, and on a rough k-mesh, the gap is about 0.7 eV.", "The remaining notes are on the crystal's structure and ground state.", "Learned potentials relaxed some other structures of this formula and put them higher, and DFT didn't calculate them, so one may still be lower.", "Without a U, the gap in r²SCAN of a compound with moments on an open d shell can be several times too narrow."]}, "run_times": {"this_property": ["r²SCAN single point with force-theorem magnetic anisotropy (13 atoms, 4×4×4 k-mesh, spin-polarised): 42 s on 4 vCPUs (AMD EPYC)."]}}